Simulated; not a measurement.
{"formula": "C6H18Cl2MnN18O4", "space_group": "P3", "property": "electric field gradients and quadrupole couplings", "method": {"name": "r²SCAN+rVV10", "program": "dft", "known_error": "In our tests on 74 crystals, none a known magnet or with a U, 83 quadrupole couplings lay typically 10% from the measured ones, but small ones can be far off, and in four salts with nearly degenerate d orbitals Fe's Mössbauer splittings were mostly 1.6 to 3 times too large."}, "notes": ["The gradients are for atoms at rest. Vzz is the tensor's principal value of largest size. A coupling is the size of eQVzz/h, for the isotope's tabulated quadrupole moment Q (Stone, IAEA, INDC(NDS)-0833, 2021). A site's number counts its element's sites in the structure's order.", "The gradients are those of the magnetic state, whose order, uneven filling of the orbitals or slight distortion can give a site a gradient or an asymmetry that the structure's symmetry forbids. Where it makes a site's atoms differ, the largest is given. An NQR line leaves out the hyperfine field of that order, which would split it.", "Our tests had no ²H, and no ¹⁴N in a molecule. Where water or a CH₃, NH₃ or NH₄ group turns, a measured coupling is an average, and can be far smaller.", "The remaining notes are on the crystal's structure and ground state.", "Without a U, the gap in r²SCAN+rVV10 of a compound with moments on an open d shell can be several times too narrow.", "r²SCAN+rVV10 can choose the wrong magnetic order, or give one to a crystal that really has none."], "caution": "Some of these results are doubtful; see the notes after them.", "structure": {"cell": {"a": 9.263, "c": 6.138}, "sites": [["Mn", "1a", 0, 0, -0.0084], ["C", "3d", 0.0637, 0.4103, 0.5997], ["C", "3d", 0.3277, 0.025, 0.9205], ["O", "1b", "1/3", "2/3", 0.8813], ["O", "3d", 0.1914, 0.6776, 0.1961], ["N", "3d", 0.0372, 0.2184, 0.8233], ["N", "3d", 0.0935, 0.2876, 0.6174], ["N", "3d", 0.2415, 0.1246, 0.2098], ["N", "3d", 0.3602, 0.0851, 0.1253], ["N", "3d", 0.4359, 0.0124, 0.7841], ["N", "3d", 0.4671, 0.3963, 0.8287], ["H", "3d", 0.0289, 0.6509, 0.8254], ["H", "3d", 0.0928, 0.4927, 0.4617], ["H", "3d", 0.2163, 0.0815, 0.3662], ["H", "3d", 0.2916, 0.251, 0.2118], ["H", "3d", 0.4811, 0.1616, 0.1714], ["H", "3d", 0.4806, 0.3314, 0.7032], ["Cl", "1b", "1/3", "2/3", 0.1171], ["Cl", "1c", "2/3", "1/3", 0.4234]], "relaxed_in": "r²SCAN+rVV10", "starting_structure": "a measured one from the Crystallography Open Database"}, "values": {"sites": {"Mn": {"Vzz_1e21_V_per_m2": 2.08, "asymmetry": 0.0, "isotope": "55Mn", "quadrupole_coupling_size_MHz": 16.6, "highest_NQR_line_MHz": 4.98}, "C1": {"Vzz_1e21_V_per_m2": -2.77, "asymmetry": 0.03}, "C2": {"Vzz_1e21_V_per_m2": -1.45, "asymmetry": 0.63}, "O1": {"Vzz_1e21_V_per_m2": 19.5, "asymmetry": 0.0, "isotope": "17O", "quadrupole_coupling_size_MHz": 12.1, "highest_NQR_line_MHz": 3.63}, "O2": {"Vzz_1e21_V_per_m2": 19.7, "asymmetry": 0.02, "isotope": "17O", "quadrupole_coupling_size_MHz": 12.2, "highest_NQR_line_MHz": 3.66}, "N1": {"Vzz_1e21_V_per_m2": 7.73, "asymmetry": 0.31, "isotope": "14N", "quadrupole_coupling_size_MHz": 3.82, "highest_NQR_line_MHz": 3.16}, "N2": {"Vzz_1e21_V_per_m2": -8.52, "asymmetry": 0.73, "isotope": "14N", "quadrupole_coupling_size_MHz": 4.21, "highest_NQR_line_MHz": 3.93}, "N3": {"Vzz_1e21_V_per_m2": -10.3, "asymmetry": 0.92, "isotope": "14N", "quadrupole_coupling_size_MHz": 5.07, "highest_NQR_line_MHz": 4.97}, "N4": {"Vzz_1e21_V_per_m2": -12.4, "asymmetry": 0.55, "isotope": "14N", "quadrupole_coupling_size_MHz": 6.13, "highest_NQR_line_MHz": 5.44}, "N5": {"Vzz_1e21_V_per_m2": -8.86, "asymmetry": 0.47, "isotope": "14N", "quadrupole_coupling_size_MHz": 4.38, "highest_NQR_line_MHz": 3.8}, "N6": {"Vzz_1e21_V_per_m2": -12.2, "asymmetry": 0.86, "isotope": "14N", "quadrupole_coupling_size_MHz": 6.03, "highest_NQR_line_MHz": 5.82}, "H1": {"Vzz_1e21_V_per_m2": 3.41, "asymmetry": 0.18, "isotope": "2H", "quadrupole_coupling_size_MHz": 0.236, "highest_NQR_line_MHz": 0.187}, "H2": {"Vzz_1e21_V_per_m2": 2.75, "asymmetry": 0.09, "isotope": "2H", "quadrupole_coupling_size_MHz": 0.19, "highest_NQR_line_MHz": 0.147}, "H3": {"Vzz_1e21_V_per_m2": 3.25, "asymmetry": 0.14, "isotope": "2H", "quadrupole_coupling_size_MHz": 0.225, "highest_NQR_line_MHz": 0.177}, "H4": {"Vzz_1e21_V_per_m2": 3.33, "asymmetry": 0.14, "isotope": "2H", "quadrupole_coupling_size_MHz": 0.23, "highest_NQR_line_MHz": 0.181}, "H5": {"Vzz_1e21_V_per_m2": 3.17, "asymmetry": 0.21, "isotope": "2H", "quadrupole_coupling_size_MHz": 0.219, "highest_NQR_line_MHz": 0.176}, "H6": {"Vzz_1e21_V_per_m2": 3.26, "asymmetry": 0.18, "isotope": "2H", "quadrupole_coupling_size_MHz": 0.225, "highest_NQR_line_MHz": 0.179}, "Cl1": {"Vzz_1e21_V_per_m2": -0.32, "asymmetry": 0.0, "Vzz_axis": "along c (towards a neighbouring O)", "isotope": "35Cl", "quadrupole_coupling_size_MHz": 0.633, "highest_NQR_line_MHz": 0.317}, "Cl2": {"Vzz_1e21_V_per_m2": 1.56, "asymmetry": 0.0, "Vzz_axis": "along c", "isotope": "35Cl", "quadrupole_coupling_size_MHz": 3.09, "highest_NQR_line_MHz": 1.54}}}, "ground_state": {"method": "r²SCAN+rVV10", "program": "dft", "energy_above_hull_meV_per_atom": 440, "magnetic_order": "ferromagnetic", "kind_of_order_is_decided_in_this_method": false}, "notes_on_the_results": {"notes": ["By Löwdin's projections, Cl1's p orbital along the axis of Vzz holds 1.01 electrons, and the two across it 1.01 each on average; Cl2's p orbital along the axis of Vzz holds 1.87 electrons, and the two across it 1.91 each on average. These counts move charge from anions to cations, so they compare only between sites with like neighbours, and to about 0.03 electron. In our tests an imbalance of under 0.2 electron followed the gradient poorly.", "Where the asymmetry is near 1, Vzz's sign and axis say little.", "The remaining notes are on the crystal's structure and ground state.", "Its volume ends 6% smaller than in the measured structure from which it began. The calculation leaves out thermal and zero-point expansion.", "The magnetic order is undecided, since the lowest states are too close to rank with confidence."]}, "run_times": {"this_property": ["r²SCAN+rVV10 single point with electric field gradients (49 atoms, 96 k-points, spin-polarised): 79 s on 16 vCPUs (AMD EPYC).", "r²SCAN+rVV10 single point (49 atoms, 96 k-points, spin-polarised): 63 s on 16 vCPUs (AMD EPYC).", "Together these used 38 vCPU-minutes."]}}